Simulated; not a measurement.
{"step": "CCCHCHO* + O* → CCCHCO* + OH*", "face": "Cu(111)", "about": "Part of a network of reactions for the thermal atomic layer deposition of Cu on itself. The slab was cut from the crystal at rev-vdW-DF2's lattice (a = 3.608 Å), and is 6.2 Å thick, with its lowest 50% of atoms held. In rev-vdW-DF2's tests of this slab with Cl, CO and an adatom, a finer k-mesh than the energies' moved an energy of adsorption by up to 0.02 eV (1.4%), a wider cell (where the site was the same) by 0.03 eV (2.2%), and more held layers by 0.04 eV (3.0%), where the percentages are of those energies' mean size.", "method": "Plane-wave PAW DFT in our DFT code. rev-vdW-DF2 made the structures and vibrations, from starts that learned potentials proposed, and r²SCAN+rVV10, optB88-vdW and RPBE are single points on those structures. optB88-vdW is close kin to rev-vdW-DF2, so their agreement shows little, and RPBE has no dispersion, so it binds large fragments too weakly. A star marks what is adsorbed. Each fragment is alone in its cell on a clean face, where a film that grows is crowded and rough. Energies are electronic, with no zero-point energy unless they say so. The slab is Cu64, with its lowest 32 atoms held, in a cell of 0.90 nm² by 22.5 Å, with a dipole correction. Its k-mesh is 2×2 shifted for structures and 4×4 shifted for energies, which are extrapolated from a Gaussian smearing of 0.2 eV. Each energy had a search for lower electronic states. rev-vdW-DF2's also tested for a magnet, and the other methods have spin only where it found one. Wavenumbers are with the slab held still, so by the reduced mass the stretch of a bond to one of its atoms is too low, by up to about half where that atom is much the lighter. Reactants and products are each at their lowest found, and apart, from runs that aren't among those timed here. Atoms count as bonded within 1.22 times the sum of their covalent radii plus 0.1 Å, and hollows of different stacking aren't told apart.", "search": "The learned potential PET-MAD began 18 scans and 40 guesses with the bonds half made, and refined the lowest, which it also tried at 24 other places. Another learned potential climbed from 32 copies of the lowest tops. DFT tried 3 of the lowest paths, and a lower one may exist. Moves between sites and conformers are taken to be faster than the step. One calculator jumped between all these structures, which is the likely cause of any warning on its trajectory's energy.", "known_errors": ["Against 15 barriers of small molecules on Ru, Rh, Ir and NiAl, derived from measurements (three are those of functionals that match molecular beams, one of them RPBE), the mean absolute error was 0.41 eV (46% of the mean size) in rev-vdW-DF2, 0.50 (55%) in r²SCAN+rVV10, 0.35 (39%) in optB88-vdW and 0.16 (18%) in RPBE. On average rev-vdW-DF2 put the 7 from the gas 0.56 eV (77%) too low, the 5 splittings on the surface 0.29 eV (31%) too low and the 3 recombinations 0.28 eV (22%) too high. In rev-vdW-DF2, 29 differences between them of over 0.2 eV (0.87 on average) were 58% off, and 86% had the right sign. So rev-vdW-DF2 missed our pass mark (0.2 eV and 25%, with differences under 50% off and 85% right in sign). RPBE met it. Trends between faces are barely tested. No measured case had a halogen, a precursor or a large ligand, or was on Mo or a silicide.", "A random 162 steps were searched again on PET-MAD alone, about three times as hard and from another seed. In rev-vdW-DF2 its top was over 0.1 eV lower (about 14% of a typical barrier) in 24, and that much higher in 11. Only 10 of the lower ones were converged saddles that lead to the products, and those were at most 0.5 eV lower.", "As a test of the program alone, VASP made r²SCAN+rVV10 single points on the same structures for 1099 steps of smaller fragments without spin. Its barriers differed from our DFT code's by a mean 0.004 eV (0.6% of their mean size), and by at most 0.03."], "outcome": "The top is a saddle that was converged on DFT's forces, with a negative curvature along its mode. DFT relaxations from its two sides gave the structures before and after it. Those could stop at 0.05 eV/Å, so either may be a shelf and no true minimum.", "top_above_the_reactants_eV": {"rev-vdW-DF2": 1.42, "r²SCAN+rVV10": 1.47, "optB88-vdW": 1.55, "RPBE": 1.58, "range": "0.16 eV, 11% of their mean size (0.13 eV without RPBE)"}, "reaction_energy_eV": {"rev-vdW-DF2": 0.27, "r²SCAN+rVV10": 0.21, "optB88-vdW": 0.38, "RPBE": 0.41, "range": "0.20 eV, 63% of their mean size (0.17 eV without RPBE)", "signs": "agree"}, "rates": {"about": "By transition-state theory, at kT/h over the highest in free energy of the top and the two sides, with no tunnelling, diffusion or count of equivalent paths. Where two fragments meet, a constant is per site, and is to be multiplied by both coverages. The adsorbate's atoms vibrate harmonically on a rigid slab, with imaginary modes and those under 50 cm⁻¹ raised to that, which understates the entropy of what is loosely bound.", "°C": [200, 300, 400], "forward": {"rev-vdW-DF2_zero_point_change_to_the_top_eV": -0.19, "rev-vdW-DF2_prefactor_over_the_top_at_300_°C_per_s": "3.6e+12", "log10_rate_constant_per_s": {"rev-vdW-DF2": [-0.6, 1.7, 3.4], "r²SCAN+rVV10": [-1.2, 1.3, 3.0], "optB88-vdW": [-2.0, 0.6, 2.4], "RPBE": [-2.3, 0.3, 2.2], "range": [1.7, 1.4, 1.2], "range_without_RPBE": [1.4, 1.1, 1.0]}}, "backward": {"rev-vdW-DF2_zero_point_change_to_the_top_eV": -0.12, "rev-vdW-DF2_prefactor_over_the_top_at_300_°C_per_s": "1.9e+12", "log10_rate_constant_per_s": {"rev-vdW-DF2": [1.3, 3.3, 4.6], "r²SCAN+rVV10": [0.2, 2.3, 3.8], "optB88-vdW": [1.2, 3.1, 4.5], "RPBE": [1.2, 3.1, 4.5], "range": [1.1, 1.0, 0.8], "range_without_RPBE": [1.1, 1.0, 0.8]}}}, "in_rev-vdW-DF2": {"apart": {"CCCHCHO*": "C to 3 Cu; O to 2 Cu", "O*": "O to 3 Cu", "CCCHCO*": "C to 3 Cu; C to 1 Cu; C to 2 Cu; O to 1 Cu", "OH*": "O to 3 Cu"}, "along_the_path": {"before": {"eV_against_the_top_on_the_structures_mesh": -0.88, "parting_C5–H6_Å": 1.11, "forming_H6–O8_Å": 2.36, "bonded": "C to 3 Cu; C to 2 Cu; C to 1 Cu; O to 1 Cu; O to 3 Cu"}, "top": {"eV_against_the_top_on_the_structures_mesh": 0.0, "parting_C5–H6_Å": 1.42, "forming_H6–O8_Å": 1.29, "bonded": "C to 3 Cu; C to 1 Cu (×3); O to 1 Cu; O to 3 Cu"}, "after": {"eV_against_the_top_on_the_structures_mesh": -1.15, "parting_C5–H6_Å": 3.18, "forming_H6–O8_Å": 0.97, "bonded": "C to 3 Cu; C to 1 Cu; C to 2 Cu; O to 1 Cu; O to 3 Cu"}}, "at_the_top": {"bonds_to_the_slab_Å": {"C1–Cu(s)": [1.93, 2.08, 2.11], "C2–Cu(s)": [2.21], "C3–Cu(s)": [2.23], "C5–Cu(s)": [2.19], "O7–Cu(s)": [2.08], "O8–Cu(s)": [1.93, 1.93, 2.19]}, "own_bonds_Å": {"C1–C2": 1.28, "C2–C3": 1.41, "C3–H4": 1.1, "C3–C5": 1.44, "C5–O7": 1.29}, "bader_charge_e": -1.83, "bader_charges_e": {"C1": -0.3, "C2": -0.4, "C3": -0.05, "H4": 0.09, "C5": 0.52, "H6": 0.38, "O7": -1.08, "O8": -0.99}, "work_function_eV": {"clean": 5.02, "with_it": 5.27}, "d_band_centre_of_the_bonded_atoms_when_clean_eV": -2.44, "largest_move_of_a_slab_atom_Å": 0.18, "wavenumbers_cm-1": "1603i 107 159 170 202 241 273 296 331 350 388 421 436 494 563 743 990 1069 1187 1225 1276 1345 1797 3020", "structure_Å": "C1 0.00 0.00 1.40; C2 -0.95 -0.78 1.78; C3 -2.06 -1.55 2.18; H4 -2.79 -1.12 2.87; C5 -2.14 -2.95 1.86; H6 -0.93 -3.67 1.72; O7 -3.20 -3.64 2.08; O8 0.08 -4.38 1.34; Cu(s) 1.25 0.82 0.18; Cu(s) -1.36 0.87 0.04; Cu(s) 0.03 -1.45 -0.09; Cu(s) -2.64 -1.37 0.03; Cu(s) -1.38 -3.59 -0.09; Cu(s) -3.92 -3.66 0.13; Cu(s) -0.08 -5.87 0.12; Cu(s) 1.30 -3.60 0.08"}}, "run_times": ["a search for a fragment's poses with the learned potential PET-MAD (71 atoms): 687 s on 16 vCPUs (AMD EPYC).", "a search for a step's saddles with the learned potential PET-MAD (72 atoms): 840 s on 16 vCPUs (AMD EPYC).", "rev-vdW-DF2 search for a saddle and its ends in our DFT code, with the learned potential PET-MAD choosing the steps (72 atoms): 746 s on 16 vCPUs (AMD EPYC).", "rev-vdW-DF2 relaxation of a slab in our DFT code (64 atoms): 33 s on 16 vCPUs (AMD EPYC).", "rev-vdW-DF2 single point on a slab in our DFT code, with a search for lower electronic states, 3 runs (64 to 72 atoms): 61 to 459 s each on 16 vCPUs (AMD EPYC, Intel Xeon).", "r²SCAN+rVV10 single point on a slab in our DFT code, with a search for lower electronic states, 2 runs (64 to 72 atoms): 156 to 259 s each on 16 vCPUs (AMD EPYC, Intel Xeon).", "optB88-vdW single point on a slab in our DFT code, with a search for lower electronic states, 2 runs (64 to 72 atoms): 51 to 258 s each on 16 vCPUs (AMD EPYC, Intel Xeon).", "RPBE single point on a slab in our DFT code, with a search for lower electronic states, 2 runs (64 to 72 atoms): 42 to 175 s each on 16 vCPUs (AMD EPYC, Intel Xeon).", "searches for saddles and their ends with a learned potential, and not DFT (72 atoms): 16 s on one shared H100.", "rev-vdW-DF2 force constants of an adsorbate by finite differences in our DFT code, 2 runs (72 atoms): 280 to 1,575 s each on 16 vCPUs (AMD EPYC, Intel Xeon)."]}